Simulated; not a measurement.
{"formula": "CuN3", "space_group": "I4_1/amd", "property": "relaxed structure and ground state", "method": {"name": "rVV10", "program": "VASP 6.6.1", "in_general": "The crystal is relaxed with density functional theory in VASP, a plane-wave PAW code, using rVV10, a nonlocal van der Waals functional, with spin. DFT starts from a learned potential's guess (PET-MAD or PET-OMat) where that lies near the starting structure, and from the starting structure too where the guess goes far. A few collinear magnetic orders are tried wherever a moment survives, and the relaxation keeps the starting symmetry unless such an order lowers it. All this is at 0 K, for perfectly ordered crystals, without zero-point energy, spin–orbit coupling or a Hubbard U. VASP gives the energies, forces and stresses, and our own optimiser moves the atoms and the cell, with the stress corrected for the finite cutoff."}, "values": {"volume_Å3_per_atom": 13.08, "density_g_per_cm3": 3.35, "formation_energy_eV_per_atom": 0.546, "band_gap_eV": 1.22, "least_direct_gap_eV": 1.22, "magnetic_order": "none"}, "structure": {"origin_choice": 2, "cell": {"a": 8.478, "c": 5.821}, "sites": [["Cu", "8c", 0, 0, 0], ["N", "8d", 0, 0, 0.5], ["N", "16h", 0, 0.0568, 0.6861]], "relaxed_in": "rVV10", "starting_structure": "a measured one from the Crystallography Open Database", "before_relaxation": {"space_group": "I4_1/a", "origin_choice": 2, "cell": {"a": 8.653, "c": 5.594}, "sites": [["Cu", "8c", 0, 0, 0], ["N", "8d", 0, 0, 0.5], ["N", "16f", 0.077, 0.077, 0.375]]}}, "measured": ["The calculation began from the structure of COD 2310148 (Wilsdorf, Acta Crystallographica, 1948, doi:10.1107/S0365110X48000314)."], "notes_on_the_results": {"notes": ["Relaxed CuN₃: space group I4_1/amd, 16 atoms in the primitive cell, 13.08 Å³ per atom, 3.35 g/cm³", "The crystal began in space group I4_1/a with 16 atoms in the primitive cell, and ended within 0.03 Å of this higher symmetry.", "Neighbours: Cu has 6 N (2 at 1.89 and 4 at 2.70 Å, the nearest two 180° apart) [2 more N at 2.91 Å]. N1 has 2 N at 1.19 Å (180° apart). N2 has 1 N at 1.19 Å and 3 Cu (1 at 1.89 and 2 at 2.70 Å). The shortest Cu–Cu distance is 3.33 Å.", "The strongest bonds, judged by their lengths, form chains, and the shortest contact between those is Cu–N at 2.70 Å.", "DFT ends in this structure both from the starting structure and from a learned potential's guess.", "Formation energy: 0.546 eV per atom, from fcc Cu (space group Fm-3m) and N₂ molecules.", "Magnetism: no moments survive from a start with parallel spins.", "Band gap (rVV10): 1.22 eV, direct, at Γ."]}, "run_times": {"this_calculation": ["The learned potential PET-MAD, first guess at the structure, which DFT may not use (16 atoms): 13 s on 4 vCPUs (Intel Xeon).", "VASP, rVV10 single point, 2 runs (16 atoms, 32 k-points, spin-polarised, light settings): 48 to 51 s each on 32 vCPUs (AMD EPYC).", "The learned potential PET-OMat, finite-difference Hessian to precondition DFT's relaxation, 3 runs (16 atoms): 10 to 11 s each on 4 vCPUs (AMD EPYC), summing to 31 s.", "VASP, rVV10 relaxation, 3 runs (16 atoms): from 2.0 min (96 k-points, 3 steps) to 7.1 min (3×3×3 k-mesh, 21 steps) on 32 vCPUs, summing to 12 min.", "VASP, rVV10 single point with band energies (16 atoms, 45 k-points, bands at 45 k-points): 58 s on 32 vCPUs (Intel Xeon).", "Together these used 8.0 vCPU-hours."]}}